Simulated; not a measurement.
{"formula": "DyNi2P2", "space_group": "I4/mmm", "property": "surface energy and work function", "of": {"face": "(1 0 1)", "termination": "P, with Ni at 0.45 Å beneath it as cut"}, "method": {"name": "r²SCAN on a slab", "program": "our DFT code", "known_error": "In our r²SCAN tests, work functions were 0.2 eV too low on average and up to 0.7 (37 faces of 16 crystals), and five elements' mean surface energies within 21% of measurement; compounds' are untested."}, "notes": ["The slab has no spin, so any moment that Ni would take up at the face is left out.", "The surface stress is rough: in our test on one face of a metal, it went from 0.8 to 1.9 N/m with the mesh and the thickness.", "The slab is bare and stoichiometric. A learned potential (PET-OMat) chose its cut and starting positions, from which r²SCAN relaxed it. A reconstruction may have been missed, and no other thickness was tried.", "The remaining notes are on the crystal's structure and ground state.", "Dy is calculated as trivalent, with its 4f electrons held in the core, so their moment and levels are left out. Its PAW file is pslibrary's, regenerated with an added f projector that was set by agreement with VASP."], "structure": {"cell": {"a": 3.857, "c": 9.302}, "sites": [["Dy", "2a", 0, 0, 0], ["Ni", "4d", 0, 0.5, 0.25], ["P", "4e", 0, 0, 0.3759]], "relaxed_in": "r²SCAN", "starting_structure": "a calculated one from the Materials Project", "slab": {"atoms": 20, "thickness_A": 14.3, "surface_cell": {"a": 3.86, "b": 5.39, "gamma": 111.0}}}, "values": {"surface_energy_J_per_m2": 1.5, "work_function_eV": 4.95, "tensile_surface_stress_averaged_over_directions_N_per_m": 1.4, "outer_atoms_move_out_from_slab_middle_A": {"P": -0.04}}, "ground_state": {"method": "r²SCAN", "program": "our DFT code", "energy_above_hull_meV_per_atom": 0, "magnetic_order_without_4f_moments": "none"}, "notes_on_the_results": {"notes": ["The cut breaks 20.6 Dy–P (2.96 Å), 10.3 Dy–Ni (3.02 Å), 10.3 Ni–Ni (2.73 Å), 10.3 Ni–P (2.26 Å) and 5.1 P–P (2.31 Å) bonds per nm², for the two new faces together."]}, "run_times": {"this_property": ["The learned potential PET-OMat, first guess at the structure, which DFT may not use (5 atoms): 8 s on 4 vCPUs (AMD EPYC).", "The learned potential PET-OMat, screening and relaxations of candidate slabs, 3 runs (at most 112 atoms): from 25 s (1 face) to 1.9 min (12 faces) on 16 vCPUs, summing to 2.8 min.", "Our DFT code, r²SCAN relaxation in a fixed cell, 3 runs (cell with vacuum): from 30 s (20 atoms, 100 k-points, 4 steps) to 49 s (30 atoms, 50 k-points, 5 steps) on 16 vCPUs (AMD EPYC), summing to 2.0 min.", "Our DFT code, r²SCAN single point, 4 runs: from 34 s (10 atoms, 1,680 k-points) to 77 s (30 atoms, 120 k-points, cell with vacuum) on 16 vCPUs (AMD EPYC), summing to 3.3 min.", "Our DFT code, r²SCAN single point, 2 runs (5 atoms): 54 s (4,275 k-points) and 90 s (3,240 k-points) on 4 vCPUs (AMD EPYC).", "Together these used 2.3 vCPU-hours.", "These runs were for 3 cuts of its faces together."]}}